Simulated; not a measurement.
{"formula": "Cs6Au3BrCl2", "space_group": "C2/m", "property": "Mössbauer parameters", "of": {"nucleus": "197Au"}, "method": {"name": "r²SCAN+rVV10", "program": "dft", "known_error": "Those of linear gold(I) were 11 to 38% too small, and those of square-planar gold(III) up to 1.9 mm/s off, most of all where the measured one is near zero."}, "notes": ["Spin–orbit coupling is left out, which can move the gradients at and beside Au. In our tests it moved some heavy elements' by next to nothing, and Bi's in Bi₂Se₃ by over half.", "The line was fitted to shifts from −1.47 to +2.45 mm/s, so one outside that range may be further off.", "The remaining notes are on the crystal's structure and ground state.", "In our tests on compounds of Rh, Ir, Pd, Pt or Au with oxygen or a halogen, the gap in r²SCAN+rVV10 was typically 30 to 50% narrower than HSE06's, which may itself be too wide."], "structure": {"cell": {"a": 21.922, "b": 4.981, "c": 10.079, "beta": 104.25}, "sites": [["Cs", "4i", 0.1681, 0, 0.592], ["Cs", "4i", 0.169, 0, 0.0761], ["Cs", "4i", 0.4957, 0, 0.2462], ["Au", "2a", 0, 0, 0], ["Au", "4i", 0.3357, 0, 0.669], ["Br", "2c", 0, 0, 0.5], ["Cl", "4i", 0.332, 0, 0.1657]], "relaxed_in": "r²SCAN+rVV10", "starting_structure": "a calculated one from the Alexandria database"}, "values": {"sites": {"Au1": {"isomer_shift_mm_per_s": null, "quadrupole_splitting_mm_per_s": 0.14, "Vzz_1e21_V_per_m2": 1.19, "asymmetry": 0.66, "Vzz_axis": "at 58° to its shortest bond (to Cs)"}, "Au2": {"isomer_shift_mm_per_s": null, "quadrupole_splitting_mm_per_s": 0.1, "Vzz_1e21_V_per_m2": 0.88, "asymmetry": 0.42, "Vzz_axis": "at 61° to its shortest bond (to Cs)"}}}, "ground_state": {"method": "r²SCAN+rVV10", "program": "dft", "energy_above_hull_meV_per_atom": 78, "magnetic_order": "none"}, "notes_on_the_results": {"notes": ["The parameters are for atoms at rest. Velocities are for the γ ray of 77.3 keV. The splitting has the sign of eQVzz, for the ground level's tabulated quadrupole moment Q of +547 mb (Stone, IAEA, INDC(NDS)-0833, 2021). A site's number counts its element's sites in the structure's order.", "At Au1 the isomer shift comes out as +8.94 mm/s.", "At Au2 the isomer shift comes out as +8.73 mm/s.", "By Löwdin's projections in the DFT code, Au1's d orbitals hold 9.82 electrons, and dxy + dx²−y² − (dxz + dyz)/2 − dz² is 0.00, with z along the axis of Vzz; Au2's d orbitals hold 9.83 electrons, and dxy + dx²−y² − (dxz + dyz)/2 − dz² is 0.00, with z along the axis of Vzz. These counts move charge from anions to cations, so they compare only between sites with like neighbours, and to about 0.03 electron. A positive imbalance makes Vzz more positive, but uneven p orbitals, which aren't counted, often outweigh it.", "The isomer shift is against a source in Pt, from the density at the nucleus by a straight line that is fitted to the measured shifts of 12 sites. It misses those by nearly a fifth of their range, so the shift isn't given as a value."]}, "run_times": {"this_property": ["r²SCAN+rVV10 single point with electric field gradients (12 atoms, 80 k-points): 35 s on 4 vCPUs (Intel Xeon).", "r²SCAN+rVV10 single point (12 atoms, 80 k-points): 13 s on 16 vCPUs (AMD EPYC).", "Together these used 5.8 vCPU-minutes."]}}